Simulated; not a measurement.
{"material": "LaPd₃ on AlGaSb₂(001)", "family": "metallic compounds on III–V and II–VI semiconductors", "design": {"semiconductor": "AlGaSb2", "face": "(001)", "contact": "LaPd3"}, "name": "LaPd₃ on AlGaSb₂(001)", "semiconductor": "AlGaSb2", "semiconductor_face": "(001)", "contact": "LaPd3", "contact_structure": "relaxed from COD 1523422", "contact_space_group": "Pm-3m", "spin": "none, so any magnetic order is left out", "terminating_element": null, "segregated_element": null, "method": "Periodic cells of alternating semiconductor and contact, each with two interfaces and its own orientation of the contact, which takes the strain. The learned potential PET-MAD chose each cell's endings and arrangement. Our DFT code then relaxed all but the semiconductor's middle in r²SCAN (with that build's own PAW datasets, at 480 eV). That build's own runs of the bulk crystals set its energies and levels against tables of the crystals' lattices, energies of formation and HSE06 band edges. Those tables and the comparison with measurements were made beforehand, with older builds of our DFT code. A barrier joins r²SCAN's Fermi level to the bulk's HSE06 band edges through the electrostatic potential in that middle, with spin–orbit coupling in the valence edge. It and the interface energy are means of the cell's two interfaces. The interface energy is against the bulk semiconductor and the strained contact, whose strain energy is the learned potential's, at the chemical potentials given, which are in the middle of any range that is left free, and against the pure element for any added atoms. That with no reservoir has each cell at the potentials that favour it least, of those that the two crystals allow with the difference between the two mixed elements held as given. A relaxation has settled once its forces are under 0.12 eV/Å and the next step promises under 0.03 eV, or once they are under 0.35 eV/Å and two steps have gained under 0.03 eV.", "check_against_measurements": {"summary": "This method failed its comparison with measurements on such contacts. Against 47 published barriers of cleanly laid contacts on III–V crystals, nearly all pure metals and two on an antimony-covered face, it was 0.30 eV off (root mean square), and 0.19 eV too low on average. The difference between two contacts on one crystal was 0.22 eV off, which is worse than the 0.17 eV of predicting none, though the difference between two semiconductors under one metal did beat that. These compounds, the ordered alloys and interface energies are unchecked. So these values are this method's, and aren't known to be a real contact's.", "properties": {}}, "notes": ["every interface is clean and at 0 K; the search lets the outer 3 to 4 Å of each crystal mix, which for a reactive metal can take up most or all of the contact, as that may be only 11 Å thick", "the search is short and can miss the lowest arrangement, and the barriers have no image lowering or band bending", "the k-mesh is shifted to leave out the zone's centre, so states at a band's very edge aren't sampled; a negative barrier means that the Fermi level lies in the band, and its size is rough", "VASP supplied the band edges' small steps from the k-mesh to the true extrema, and the spin–orbit shift", "the two mixed elements' chemical potentials differ as the energies of formation of AlSb and GaSb do, or as nearly as the contact allows", "AlGaSb₂ is an ordered crystal, which stands for the alloy with equal parts", "a parent compound's calculated gap is 0.2 to 0.4 eV too narrow, so this crystal's is probably narrower than the real alloy's"], "caution": "Some of these results are doubtful; see the notes after them.", "electron_barrier_eV": 0.37, "hole_barrier_eV": 0.48, "hse06_band_gap_eV": 0.85, "interface_energy_J_per_m2": -0.61, "interface_energy_with_no_reservoir_J_per_m2": 0.18, "values_are": "means over the cells", "cells_without_a_result": 0, "barrier_standard_error_eV": 0.24, "barrier_standard_error_is": "from the difference between a cell's two interfaces", "chemical_potentials_against_the_elements_eV": {"Al": -0.3, "Ga": -0.23, "Sb": -0.23, "La": -1.66, "Pd": -0.55}, "cells": [{"contact_face": "(100)", "contact_strains_percent": [3.8, 3.8], "area_angstrom2": 38.0, "formula": "Al9Ga7La9Pd21Sb18", "electron_barrier_eV": 0.37, "hole_barrier_eV": 0.48, "interface_energy_J_per_m2": -0.61, "rough_electron_barriers_at_the_semiconductors_upper_and_lower_faces_from_the_field_in_its_middle_eV": [0.13, 0.6], "k_mesh": [4, 4, 1], "largest_force_eV_per_angstrom": 0.03, "relaxation_settled": true, "thickest_mixed_layer_angstrom": 2.3, "contact_atoms": 30, "contact_atoms_over_3.6_angstrom_from_the_semiconductors": 15, "structure_from_the_learned_potential": {"lattice_angstrom": [[4.358, 4.358, 0.0], [-4.358, 4.358, 0.0], [0.666, -2.215, 41.671]], "species": ["Pd", "Pd", "Pd", "Pd", "Al", "Pd", "La", "La", "Sb", "Sb", "Al", "Al", "Sb", "Sb", "Ga", "Ga", "Sb", "Sb", "Al", "Al", "Sb", "Sb", "Ga", "Ga", "Sb", "Sb", "Al", "Al", "Sb", "Sb", "Ga", "Ga", "Sb", "Sb", "Al", "Al", "Sb", "Sb", "La", "Pd", "Ga", "Pd", "Sb", "Sb", "La", "La", "Pd", "Pd", "Pd", "Pd", "Pd", "Pd", "La", "La", "Pd", "Pd", "Pd", "Pd", "Pd", "Pd", "La", "La", "Pd", "Pd"], "cartesian_positions_angstrom": [[0.187, 4.365, -16.487], [2.179, 2.366, -16.473], [4.17, 4.365, -16.475], [2.181, 6.358, -16.466], [-2.179, 4.362, -16.05], [2.169, 4.357, -14.667], [-0.001, 6.546, -14.079], [-0.004, 2.185, -14.081], [-2.174, 4.363, -12.582], [2.199, 4.362, -12.128], [-2.178, 6.431, -10.775], [-2.177, 2.296, -10.774], [0.001, 2.182, -9.228], [0.002, 6.537, -9.23], [-0.017, 0.0, -7.687], [0.016, 4.36, -7.686], [2.179, 4.358, -6.152], [-2.179, 4.358, -6.152], [2.179, 2.179, -4.608], [2.179, 6.537, -4.608], [0.0, 6.537, -3.064], [0.0, 2.179, -3.064], [0.0, 0.0, -1.532], [0.0, 4.358, -1.532], [2.179, 4.358, 0.0], [-2.179, 4.358, 0.0], [2.179, 2.179, 1.544], [2.179, 6.537, 1.544], [0.0, 6.537, 3.088], [0.0, 2.179, 3.088], [0.0, 0.0, 4.62], [0.0, 4.358, 4.62], [2.179, 4.358, 6.152], [-2.179, 4.358, 6.152], [2.088, 2.188, 7.686], [2.097, 6.528, 7.681], [-0.086, 6.65, 9.236], [-0.065, 1.942, 9.333], [-2.06, 4.326, 10.533], [3.65, 4.256, 11.167], [0.942, 3.568, 11.38], [0.744, 5.979, 11.701], [-1.225, 2.036, 12.778], [-1.555, 6.508, 12.858], [-3.696, 4.234, 14.706], [0.666, 4.367, 14.762], [-1.497, 2.136, 15.353], [-1.548, 6.524, 15.429], [-1.518, 4.307, 17.029], [2.859, 4.353, 17.057], [0.64, 2.135, 17.06], [0.69, 6.512, 17.037], [-3.686, 4.333, 19.044], [0.661, 4.324, 19.031], [-1.506, 6.506, 19.039], [-1.518, 2.151, 19.078], [-1.508, 4.335, 21.075], [2.846, 4.324, 21.071], [0.679, 2.155, 21.076], [0.667, 6.508, 21.073], [-3.693, 4.328, 23.111], [0.669, 4.334, 23.112], [-1.509, 6.507, 23.014], [-1.508, 2.15, 23.002]]}, "structure_relaxed_in_r2scan": {"lattice_angstrom": [[4.358, 4.358, 0.0], [-4.358, 4.358, 0.0], [0.674, -2.211, 41.654]], "species": ["Pd", "Pd", "Pd", "Pd", "Al", "Pd", "La", "La", "Sb", "Sb", "Al", "Al", "Sb", "Sb", "Ga", "Ga", "Sb", "Sb", "Al", "Al", "Sb", "Sb", "Ga", "Ga", "Sb", "Sb", "Al", "Al", "Sb", "Sb", "Ga", "Ga", "Sb", "Sb", "Al", "Al", "Sb", "Sb", "La", "Pd", "Ga", "Pd", "Sb", "Sb", "La", "La", "Pd", "Pd", "Pd", "Pd", "Pd", "Pd", "La", "La", "Pd", "Pd", "Pd", "Pd", "Pd", "Pd", "La", "La", "Pd", "Pd"], "cartesian_positions_angstrom": [[0.201, 4.359, -16.479], [2.171, 2.382, -16.456], [4.135, 4.358, -16.469], [2.173, 6.333, -16.457], [-2.19, 4.358, -16.178], [2.16, 4.357, -14.59], [-0.004, 6.541, -14.149], [-0.004, 2.179, -14.145], [-2.178, 4.359, -12.529], [2.204, 4.36, -12.067], [-2.184, 6.427, -10.745], [-2.182, 2.292, -10.746], [-0.004, 2.18, -9.201], [-0.004, 6.536, -9.203], [-0.02, -0.0, -7.681], [0.02, 4.359, -7.679], [2.179, 4.358, -6.152], [-2.179, 4.358, -6.152], [2.179, 2.179, -4.608], [2.179, 6.537, -4.608], [0.0, 6.537, -3.064], [0.0, 2.179, -3.064], [0.0, 0.0, -1.532], [0.0, 4.358, -1.532], [2.179, 4.358, 0.0], [-2.179, 4.358, 0.0], [2.179, 2.179, 1.544], [2.179, 6.537, 1.544], [0.0, 6.537, 3.088], [0.0, 2.179, 3.088], [0.0, 0.0, 4.62], [0.0, 4.358, 4.62], [2.179, 4.358, 6.152], [-2.179, 4.358, 6.152], [2.139, 2.188, 7.696], [2.158, 6.527, 7.681], [-0.03, 6.663, 9.232], [-0.041, 1.939, 9.326], [-2.012, 4.322, 10.583], [3.723, 4.267, 11.115], [0.906, 3.648, 11.441], [0.73, 6.094, 11.716], [-1.235, 1.981, 12.764], [-1.599, 6.499, 12.867], [-3.668, 4.232, 14.668], [0.647, 4.364, 14.736], [-1.484, 2.116, 15.333], [-1.53, 6.512, 15.44], [-1.51, 4.285, 17.001], [2.862, 4.352, 17.041], [0.64, 2.131, 17.056], [0.713, 6.512, 17.011], [-3.684, 4.326, 19.021], [0.672, 4.322, 19.02], [-1.497, 6.501, 18.971], [-1.514, 2.149, 19.053], [-1.51, 4.352, 21.042], [2.852, 4.299, 21.047], [0.695, 2.144, 21.045], [0.645, 6.506, 21.038], [-3.688, 4.321, 23.107], [0.667, 4.33, 23.102], [-1.512, 6.506, 22.993], [-1.508, 2.146, 22.89]]}}], "notes_on_the_results": {"notes": ["in cell 1 the two interfaces together are rich in the semiconductor's anions, as the search could choose among a face's endings and add atoms; a real contact with fewer to draw on could have another barrier", "at electron barriers under 0.15 eV the Fermi level is inside r²SCAN's own conduction band, whose electrons may hold the barrier up", "in its cell the two crystals have mixed, so the interface isn't abrupt: the barrier there is that of the mixed layer found, and not of the contact's own crystal and face, and the interface energy includes the heat of that reaction, as far as this thin cell and short search let it go", "the search could add or remove atoms at the chemical potentials given, as if from a reservoir, and the interface energy includes what that gained; had the two crystals been their only source, with pure elements left over or the alloy's proportions shifted, the same cells would give 0.18 J/m², or less if those elements reacted in turn", "along (001) this ordered alloy is a stack of pure planes, and the search tried only three of each face's four endings, so which parent compound's layer meets the contact, and a surplus of up to a plane, may come from that limit or from only a slight preference"]}, "run_times": ["structure search with the learned potential PET-MAD, 2 runs (64 to 121 atoms): 318 to 585 s each on 16 vCPUs (Intel Xeon).", "r²SCAN relaxation of a contact's cell in our DFT code (64 atoms): 204 s on 16 vCPUs (Intel Xeon).", "r²SCAN single point of a contact's cell in our DFT code (64 atoms): 78 s on 16 vCPUs (Intel Xeon).", "r²SCAN single point of the bulk semiconductor in our DFT code (4 atoms): 7 s on 16 vCPUs (Intel Xeon).", "r²SCAN single points of the bulk references in our DFT code, 6 runs (1 to 4 atoms): 3 to 8 s each on 8 vCPUs (AMD EPYC, Intel Xeon).", "r²SCAN single points of the bulk references in our DFT code (1 atoms): 5 s on 16 vCPUs (AMD EPYC)."]}